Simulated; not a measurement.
{"formula": "Sr3Pt2Zn3", "space_group": "Cmcm", "property": "electric field gradients and quadrupole couplings", "method": {"name": "r²SCAN", "program": "dft", "known_error": "These runs use's own PAW data, which differ from the ground state's."}, "notes": ["The gradients are for atoms at rest. Vzz is the tensor's principal value of largest size. A coupling is the size of eQVzz/h, for the isotope's tabulated quadrupole moment Q (Stone, IAEA, INDC(NDS)-0833, 2021). A site's number counts its element's sites in the structure's order.", "Spin–orbit coupling is left out, which can move the gradients at and beside Pt. In our tests it moved some heavy elements' by next to nothing, and Bi's in Bi₂Se₃ by over half.", "We haven't compared a gradient at Pt with measurement, so the known error doesn't cover it."], "caution": "Some of these results are doubtful; see the notes after them.", "values": {"sites": {"Sr1": {"Vzz_1e21_V_per_m2": 5.11, "asymmetry": 0.04, "isotope": "87Sr", "quadrupole_coupling_size_MHz": 37.7, "highest_NQR_line_MHz": 6.28}, "Sr2": {"Vzz_1e21_V_per_m2": 4.87, "asymmetry": 0.83, "isotope": "87Sr", "quadrupole_coupling_size_MHz": 35.9, "highest_NQR_line_MHz": 5.63}, "Pt": {"Vzz_1e21_V_per_m2": -7.77, "asymmetry": 0.96, "Vzz_axis": "towards a neighbouring Zn"}, "Zn1": {"Vzz_1e21_V_per_m2": -7.25, "asymmetry": 0.94, "isotope": "67Zn", "quadrupole_coupling_size_MHz": 21.4, "highest_NQR_line_MHz": 5.71}, "Zn2": {"Vzz_1e21_V_per_m2": 4.14, "asymmetry": 0.63, "isotope": "67Zn", "quadrupole_coupling_size_MHz": 12.2, "highest_NQR_line_MHz": 3.43}}}, "structure": {"cell": {"a": 4.399, "b": 11.295, "c": 15.839}, "sites": [["Sr", "4c", 0, 0.1383, 0.25], ["Sr", "8f", 0, 0.4299, 0.1042], ["Pt", "8f", 0, 0.2803, 0.6089], ["Zn", "4c", 0, 0.8332, 0.25], ["Zn", "8f", 0, 0.1615, 0.0357]], "relaxed_in": "r²SCAN", "starting_structure": "a calculated one from the Alexandria database"}, "ground_state": {"method": "r²SCAN", "program": "dft", "energy_above_hull_meV_per_atom": 0, "magnetic_order": "none"}, "notes_on_the_results": {"notes": ["By Löwdin's projections in the DFT code, Pt's d orbitals hold 9.30 electrons, and dxy + dx²−y² − (dxz + dyz)/2 − dz² is +0.01, with z along the axis of Vzz. These counts move charge from anions to cations, so they compare only between sites with like neighbours, and to about 0.03 electron. A positive imbalance makes Vzz more positive, but uneven p orbitals, which aren't counted, often outweigh it.", "The gradient at Pt is what is left of large parts that cancel.", "At Sr1, Sr2, Zn1 and Zn2, a coarser mesh of k-points may change the gradient by up to a quarter, or by 0.04 × 10²¹ V/m² where it is small.", "Where the asymmetry is near 1, Vzz's sign and axis say little."]}, "run_times": {"this_property": ["r²SCAN single point with electric field gradients (16 atoms, 480 k-points): 2.1 min on 4 vCPUs (Intel Xeon).", "r²SCAN single point with electric field gradients on a coarser k-mesh as a check (16 atoms, 288 k-points): 37 s on 4 vCPUs (Intel Xeon).", "r²SCAN single point (16 atoms, 288 k-points): 23 s on 16 vCPUs (AMD EPYC).", "Together these used 17 vCPU-minutes."]}}